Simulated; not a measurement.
{"title": "Diffusion of Sb through TaC, by Ta vacancies", "series": ["Guests in TaC, on the Ta site", "Sb in conducting carbides, on a metal's site"], "method": "Plane-wave PAW DFT in our DFT code, in a neutral periodic cell of the ideal crystal, of fixed size, at 0 K, with no zero-point energy or spin–orbit coupling. The learned potentials PET-MAD-S 1.6 and PET-OMat-S 1.0 proposed starting structures, and give none of the values. r²SCAN relaxed them with quicker settings: a 2×2×2 k-mesh, a smearing of 0.2 eV, coarser grids, larger cores for a host's late metals, and plane waves that fade out around 390 eV. r²SCAN's energies are single points at those structures, on a 5×5×5 mesh (interpolated from a coarser one) with that cutoff at 390 eV and a search for lower electronic and magnetic states, and are extrapolated from a smearing of 0.1 eV to none. PBEsol, RPBE and optB86b-vdW gave single points on the coarse mesh, with spin only where r²SCAN has moments and with those structures stretched to each one's own lattice, and take r²SCAN's correction for the mesh. Tantalum has 13 valence electrons.", "search": "As the barrier was high, each potential led a search of its own. In the one that is kept, the potential found 32 forms and tried 227 paths between them. Over both, r²SCAN made 76 relaxations, screened the saddles that could matter by single points, and made 58 climbing-image elastic bands, from bent starts. No saddle's vibrations were calculated. The search allows one vacancy, within 5.7 Å of the guest, and at most one host atom on a wrong site, so it leaves out clusters of vacancies. This is diffusion through the perfect lattice, while in a real film grain boundaries are often much faster.", "definitions": "The migration barrier is the highest saddle of the lowest path found on which the guest can travel without end, over the defect's lowest form. The pair has to travel as a whole, so the vacancy must also get round the guest, or leave it and come back. A binding energy is positive where the two attract. The activation energies are the highest saddle over the lone guest on its site, with and without the cost of making the vacancy, and hold at low temperature while few guests are paired. But where a vacancy costs less than the binding energy, most guests on these sites are paired in equilibrium, so the one with equilibrium vacancies counts from the pair, and equals the migration barrier. Clusters aren't allowed for. A guest that prefers another sort of site has to pay that difference too. A removed host atom goes to a reservoir at either of two limits. Each is where the host meets that pure element (body-centred cubic Ta; diamond) or, if that comes first, where the other element's vacancies cost nothing. Each method has its own limits, which are named as in r²SCAN. These are outer bounds, which ignore antisites, the host's other compounds and any that the guest would form. A relaxation volume is by how much the defect would swell a free crystal, and directions are on the conventional cell's three axes.", "known_errors": "Against measurements, the main method's activation energies with equilibrium vacancies, taken at a pure element's chemical potential or midway between the two and not at these records' narrower limits, were 51% off on average (2.25 eV, and at worst 101% too high, for Mo in MoSi₂) for 10 cases in TiC, ZrC, NbC, NiAl, MoSi₂, TiSi₂, CoSi₂ and TiN, and 9 were too high. That misses our mark for the values. The other functionals erred alike. The cell's size and the search's limits explain a part. The rest, which wasn't tested, is probably that real samples are off stoichiometry, and diffuse by clusters of defects or along boundaries. So diffusion in a real film may be many decades faster. The barrier wasn't checked apart from the other terms. In tests, a final mesh 1.6 times as dense moved 9 barriers by 0.01 eV on average (0.4% of their size, and 0.03 eV at most), and 21 vacancies' formation energies by 0.03 eV on average (1.4% of their size, and 0.13 eV at most). Cells of twice the size moved 14 barriers by 0.09 eV on average (3.0% of their size, and 0.39 eV at most), and 12 vacancies' formation energies by 0.07 eV on average (2.3% of their size, and 0.29 eV at most). VASP in our DFT code's place moved 7 barriers by 0.01 eV on average (0.3% of their size, and 0.02 eV at most), and 4 vacancies' formation energies by 0.01 eV on average (0.3% of their size, and 0.02 eV at most). The search can miss a lower path or form. Of 53 routes that a test searched again, twice as hard and with other potentials, 4 ended with a saddle or a resting form over 0.1 eV lower, and 2 with one that much higher, by up to 23% of the barrier. Binding energies are less sure in proportion. The denser mesh moved 7 of them by 0.03 eV on average (9% of their size, and 0.06 eV at most), and the larger cells moved 10 by 0.04 eV (10%, and 0.14 eV at most).", "host": {"name": "TaC", "structure": "rock salt", "space_group": "Fm-3m (225)", "r²SCAN lattice constants, Å": [4.462, 4.462, 4.462], "r²SCAN bulk modulus, GPa": 336, "supercell": "128 sites, at least 12.62 Å from their images", "formation energy, eV per atom": {"r²SCAN": -0.74, "PBEsol": -0.68, "RPBE": -0.65, "optB86b-vdW": -0.7}, "r²SCAN mean Bader charges, e": {"Ta": 2.01, "C": -2.01}, "r²SCAN chemical potentials, in eV from the pure elements'": {"Ta-rich (where C vacancies cost nothing)": {"Ta": -0.85, "C": -0.63}, "C-rich": {"Ta": -1.48, "C": 0.0}}}, "values": {"migration barrier, eV": {"r²SCAN": 4.94, "PBEsol": 5.09, "RPBE": 4.7, "optB86b-vdW": 4.87}, "vacancy's formation energy, eV": {"against pure Ta": {"r²SCAN": 3.47, "PBEsol": 4.17, "RPBE": 3.37, "optB86b-vdW": 3.87}, "Ta-rich (where C vacancies cost nothing)": {"r²SCAN": 2.62, "PBEsol": 3.23, "RPBE": 2.48, "optB86b-vdW": 3.07}, "C-rich": {"r²SCAN": 1.99, "PBEsol": 2.81, "RPBE": 2.07, "optB86b-vdW": 2.47}}, "activation energy with equilibrium vacancies, eV": {"Ta-rich (where C vacancies cost nothing)": {"r²SCAN": 7.44, "PBEsol": 8.22, "RPBE": 7.08, "optB86b-vdW": 7.85}, "C-rich": {"r²SCAN": 6.81, "PBEsol": 7.79, "RPBE": 6.67, "optB86b-vdW": 7.25}}, "binding energy of the lowest pair, eV": {"r²SCAN": 0.12, "PBEsol": 0.1, "RPBE": 0.1, "optB86b-vdW": 0.1}, "activation energy at a fixed concentration of vacancies, eV": {"r²SCAN": 4.82, "PBEsol": 4.98, "RPBE": 4.6, "optB86b-vdW": 4.78}, "r²SCAN binding energy of a pair 5.46 Å apart, partly with the quicker settings, eV": 0.0, "the path's highest hop that moves the guest": {"in which": "an atom of Ta moves 1.69 Å, an atom of C moves 1.44 Å and the guest moves 1.24 Å", "its top over the lowest pair, eV": {"r²SCAN": 4.94, "PBEsol": 5.09, "RPBE": 4.7, "optB86b-vdW": 4.87}}, "directions": "That barrier is for travel in all three dimensions.", "agreement": "r²SCAN, PBEsol, RPBE and optB86b-vdW put the migration barrier from 4.70 to 5.09 eV, a spread of 8% of r²SCAN's value."}, "rates": {"about": "Each is log₁₀ of a rate in s⁻¹, as ν exp(−E/kT) with that functional's energy. ν is 2.9 THz, the frequency in a sine-shaped well of the limiting hop's r²SCAN height, length and mass. That leaves out the entropy and the number of equivalent hops, which can add two or more decades, and an error of 0.1 eV is 0.75 decades at 400 °C.", "one pair's passages over the highest saddle": {"100 °C": {"r²SCAN": -54.2, "PBEsol": -56.2, "RPBE": -51.0, "optB86b-vdW": -53.4}, "400 °C": {"r²SCAN": -24.5, "PBEsol": -25.6, "RPBE": -22.7, "optB86b-vdW": -24.0}, "800 °C": {"r²SCAN": -10.7, "PBEsol": -11.4, "RPBE": -9.6, "optB86b-vdW": -10.4}}}, "the lowest form, in r²SCAN": {"form": "The guest is on a site of Ta, 0.03 Å from its centre. Empty site: Ta (4.4 Å from the guest).", "guest's nearest atoms' distances, Å": {"C": [2.17, 2.25, 2.25, 2.25, 2.25, 2.25]}, "guest's Bader charge, e": 1.82, "guest's Bader volume, Å³": 11.6, "guest's moment, μB": 0.0, "relaxation volume, Å³": 2.8, "atoms around the guest (x y z from it, Å)": "C 2.17 0.00 0.00; C -0.04 2.25 0.00; C -0.04 -2.25 0.00; C -0.04 0.00 2.25; C -2.25 0.00 0.00; C -0.04 0.00 -2.25; Ta -0.04 2.26 2.26; Ta -0.02 -2.26 -2.26; Ta 2.31 2.22 -0.01; Ta 2.31 -0.01 2.22; Ta 2.30 -2.23 0.00; Ta 2.30 0.00 -2.23; Ta -0.03 -2.27 2.27; Ta -0.03 2.27 -2.27; Ta -2.31 -2.26 0.01; Ta -2.31 0.01 -2.26; Ta -2.31 0.00 2.26; Ta -2.31 2.26 0.00"}, "the highest saddle, in r²SCAN": {"on a hop in which": "an atom of Ta moves 1.69 Å, an atom of C moves 1.44 Å and the guest moves 1.24 Å", "guest's nearest atoms' distances, Å": {"C": [2.09, 2.63, 2.65]}, "guest's Bader charge, e": 0.27, "guest's Bader volume, Å³": 19.3, "guest's moment, μB": 0.0, "relaxation volume, Å³": 12.8, "atoms around the guest (x y z from it, Å)": "C 0.00 -1.72 1.19; C -2.30 0.56 1.15; C 2.32 0.56 1.15; Ta 0.01 0.05 -2.74; Ta -2.46 0.54 -1.06; Ta 2.47 0.54 -1.06; Ta 0.00 2.87 -0.96; C 0.01 2.82 1.16; Ta -2.29 -1.70 1.11; Ta 2.31 -1.69 1.10; C -2.33 -1.71 -1.09; C 2.33 -1.71 -1.08; C 0.01 0.56 3.38"}, "path": {"about": "Energies here are r²SCAN's with the quicker settings, over form A, which is the lowest with the final ones. These hops can be repeated without end, and each round advances the guest by 1.58 Å along [0 1 -1] on average.", "forms": {"A": {"energy, eV": 0.0, "form": "The guest is on a site of Ta, 0.03 Å from its centre. Empty site: Ta (4.4 Å from the guest)."}, "B": {"energy, eV": 1.98, "form": "The guest is on a site of Ta, 0.39 Å from its centre. Empty or shared sites: C (1.8 Å from the guest), Ta (4.1 Å from the guest). An atom of C (3.7 Å from the guest) lies off the sites, 1.45 Å from an atom of C."}, "C": {"energy, eV": 2.49, "form": "The guest is on a site of Ta, 0.38 Å from its centre. Empty or shared sites: C (1.9 Å from the guest), Ta (4.1 Å from the guest). An atom of C (3.4 Å from the guest) lies off the sites, 1.36 Å from an atom of C."}, "D": {"energy, eV": 4.58, "form": "The guest is on a site of Ta, 0.55 Å from its centre. Empty or shared sites: C (1.7 Å from the guest), Ta (2.7 Å from the guest), Ta (4.0 Å from the guest). An atom of Ta (2.8 Å from the guest) lies off the sites, 1.98 Å from an atom of C. An atom of C (3.7 Å from the guest) lies off the sites, 1.33 Å from an atom of C."}, "E": {"energy, eV": 4.47, "form": "The guest is on a site of Ta, 0.39 Å from its centre. Empty or shared sites: C (1.9 Å from the guest), Ta (2.8 Å from the guest), Ta (4.1 Å from the guest). An atom of Ta (2.9 Å from the guest) lies off the sites, 2.05 Å from an atom of C. An atom of C (3.8 Å from the guest) lies off the sites, 1.46 Å from an atom of C."}, "F": {"energy, eV": 3.49, "form": "The guest lies off the sites, 1.16 Å from the nearest. Empty or shared sites: C (1.2 Å from the guest), Ta (1.6 Å from the guest), Ta (1.6 Å from the guest). An atom of C (3.0 Å from the guest) lies off the sites, 1.46 Å from an atom of C."}, "G": {"energy, eV": 0.09, "form": "The guest is on a site of Ta, 0.21 Å from its centre. Empty site: Ta (2.9 Å from the guest)."}}, "hops": [{"from": "A", "to": "B", "in which": "an atom of C moves 2.04 Å", "top, eV": 3.44}, {"from": "B", "to": "C", "in which": "an atom of C moves 1.39 Å", "top, eV": 2.77}, {"from": "C", "to": "D", "in which": "an atom of Ta moves 1.87 Å", "top, eV": 4.77}, {"from": "D", "to": "E", "in which": "an atom of C moves 0.61 Å", "top, eV": 4.68}, {"from": "E", "to": "F", "in which": "an atom of Ta moves 1.69 Å, an atom of C moves 1.44 Å and the guest moves 1.24 Å", "top, eV": 4.79}, {"from": "F", "to": "G", "in which": "an atom of C moves 1.76 Å and the guest moves 1.42 Å", "top, eV": 3.92}, {"from": "G", "to": "F", "in which": "an atom of C moves 1.76 Å and the guest moves 1.42 Å", "top, eV": 3.92}, {"from": "F", "to": "E", "in which": "an atom of Ta moves 1.69 Å, an atom of C moves 1.44 Å and the guest moves 1.24 Å", "top, eV": 4.79}, {"from": "E", "to": "D", "in which": "an atom of C moves 0.61 Å", "top, eV": 4.68}, {"from": "D", "to": "C", "in which": "an atom of Ta moves 1.87 Å", "top, eV": 4.77}, {"from": "C", "to": "B", "in which": "an atom of C moves 1.39 Å", "top, eV": 2.77}, {"from": "B", "to": "A", "in which": "an atom of C moves 2.04 Å", "top, eV": 3.44}]}, "run_times": ["r²SCAN relaxation of the perfect supercell, in our DFT code (128 atoms): 65 s on 16 vCPUs (AMD EPYC).", "r²SCAN single points at the full cutoff, on the fine mesh with a search for lower electronic states, and on the coarse mesh, in our DFT code, 2 runs (127 to 128 atoms): 639 to 924 s each on 16 vCPUs (AMD EPYC).", "single points in PBEsol, RPBE, optB86b-vdW, in our DFT code, 2 runs (127 to 128 atoms): 100 to 162 s each on 8 vCPUs (AMD EPYC).", "relaxations of a reference crystal or molecule in each functional, in our DFT code, 8 runs (1 to 8 atoms): 4 to 56 s each on 8 vCPUs (AMD EPYC).", "a search for forms and paths with the learned potential PET-OMat-S 1.0, which only proposes structures (127 atoms): 758 s on 8 vCPUs (Intel Xeon).", "a stretch of the search for the lowest path, which is many r²SCAN relaxations and elastic bands, in our DFT code, 2 runs (127 atoms): 425 to 1,066 s each on one H100.", "a search for forms and paths with the learned potential PET-MAD-S 1.6, which only proposes structures (127 atoms): 3,594 s on 8 vCPUs (Intel Xeon).", "r²SCAN single points at the full cutoff, on the fine mesh with a search for lower electronic states, and on the coarse mesh, in our DFT code, 6 runs (127 to 128 atoms): 29 to 40 s each on one H100.", "single points in PBEsol, RPBE, optB86b-vdW, in our DFT code, 2 runs (127 to 128 atoms): 10 to 27 s each on one H100.", "a search for single sites' forms with the learned potential PET-OMat-S 1.0, which only proposes structures, 2 runs (127 to 128 atoms): 76 to 352 s each on 4 vCPUs (AMD EPYC, Intel Xeon).", "r²SCAN relaxations of one site, in our DFT code, 2 runs (127 to 128 atoms): 123 to 320 s each on 8 vCPUs (AMD EPYC, AMD EPYC 9755)."]}